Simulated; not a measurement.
{"formula": "La2MnSnO6", "space_group": "R-3", "property": "altermagnetism and spin splitting", "method": {"name": "r²SCAN+U (U = 1.7 eV on Mn)", "program": "dft", "known_error": "Its classing of a given order agreed with a second analysis for all 137 antiferromagnets in our tests, so it is as sure as the calculated order and structure."}, "notes": ["The values leave out spin–orbit coupling.", "The remaining notes are on the crystal's structure and ground state.", "In our tests on oxides of divalent Mn or Ni, the gap in r²SCAN with a U was mostly too narrow, by up to 1.8 eV.", "r²SCAN+U can choose the wrong magnetic order, or give one to a crystal that really has none."], "values": {"is_altermagnet": false, "largest_spin_moment_within_a_sphere_μB": 4.21}, "structure": {"cell": {"a": 5.813, "c": 13.836}, "sites": [["La", "6c", 0, 0, 0.2534], ["Mn", "3a", 0, 0, 0], ["Sn", "3b", 0, 0, 0.5], ["O", "18f", 0.0141, 0.4136, 0.2507]], "relaxed_in": "r²SCAN+U (U = 1.7 eV on Mn)", "starting_structure": "a calculated one from the Alexandria database"}, "ground_state": {"method": "r²SCAN+U", "program": "dft", "energy_above_hull_meV_per_atom": 20, "magnetic_order": "antiferromagnetic"}, "notes_on_the_results": {"notes": ["In the calculated order, spins are opposed in 2/3 of the Mn–Mn pairs at 5.70 Å and in 2/3 at 5.81 Å. The real crystal's pattern can be another.", "It isn't an altermagnet, since a translation takes one spin's atoms to the other's, which makes the two spins' bands the same at every k-point. None of the orders that were searched is one."]}}